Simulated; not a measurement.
{"formula": "WO3", "space_group": "Pm-3m", "property": "Seebeck coefficient against doping and temperature", "of": {"carriers": "holes"}, "method": {"name": "Boltzmann equation at a constant relaxation time, on r²SCAN's bands with spin–orbit coupling", "program": "The DFT code and BoltzTraP2 26.3.1", "known_error": "In our tests on 18 doped crystals with gaps under 1 eV in r²SCAN, it missed 76 measured coefficients by 24 μV/K in the median, and nine in ten by under 100."}, "notes": ["BoltzTraP2 interpolated the bands from 149 k-points that symmetry leaves distinct, and misses further points near the edges by about 1 meV.", "Each mass is that of one parabolic band with as many holes and the same conductivity or Seebeck coefficient. Those are of the holes alone, and count the undoped crystal's own among them.", "While one sign of carrier conducts, the coefficient depends on how the relaxation time changes with energy, and not on its length. The second set of values has scattering in proportion to the density of states, which in doped crystals missed measurements by more, nearly always falling short, and sometimes had the wrong sign.", "Doping only moves the Fermi level in the static crystal's bands, which is crude at 10²¹ per cm³. Phonon drag and polarons are left out, and whether the crystal can be so doped or so heated isn't calculated.", "The remaining notes are on the crystal's structure and ground state.", "With spin–orbit coupling a gap in r²SCAN is usually too narrow, so it needn't be nearer the real one than the gap without."], "caution": "Some of these results are doubtful; see the notes after them.", "values": {"net_doping_per_cm3": [1e+18, 1e+19, 1e+20, 1e+21], "seebeck_coefficient_microvolt_per_K": {"300 K": [765, 567, 369, 173], "600 K": [575, 625, 429, 232], "900 K": [-320, 132, 453, 266]}, "seebeck_coefficient_with_scattering_by_density_of_states_microvolt_per_K": {"300 K": [746, 548, 352, 167], "600 K": [-530, 527, 423, 228], "900 K": [-414, -430, 289, 260]}, "conductivity_over_relaxation_time_1e18_per_ohm_m_s": {"300 K": [0.015, 0.15, 1.5, 15], "600 K": [0.017, 0.14, 1.4, 14], "900 K": [0.34, 0.27, 1.4, 14]}, "undoped_seebeck_coefficient_microvolt_per_K": {"600 K": -480, "900 K": -354}, "undoped_seebeck_coefficient_with_scattering_by_density_of_states_microvolt_per_K": {"600 K": -593, "900 K": -406}, "undoped_conductivity_over_relaxation_time_1e18_per_ohm_m_s": {"600 K": 0.018, "900 K": 0.37}, "undoped_carriers_of_each_sign_per_cm3": {"600 K": 1.7e+17, "900 K": 3.8e+18}, "fermi_level_below_the_valence_band_top_eV": {"300 K": [-0.17, -0.11, -0.05, 0.03], "600 K": [-0.38, -0.26, -0.14, -0.01], "900 K": [-0.5, -0.42, -0.25, -0.06]}, "conductivity_mass_in_electron_masses": {"300 K": [1.9, 1.9, 1.9, 1.9], "600 K": [2.0, 2.0, 2.0, 2.0], "900 K": [2.0, 2.0, 2.0, 2.0]}, "seebeck_mass_in_electron_masses": {"300 K": [8.2, 8.2, 8.1, 7.6], "600 K": [6.6, 6.6, 6.5, 6.3], "900 K": [5.7, 5.7, 5.7, 5.5]}, "highest_power_factor_over_relaxation_time_1e10_W_per_m_K2_s": {"300 K": 43, "600 K": 77, "900 K": 99}, "doping_at_that_power_factor_per_cm3": {"300 K": 1e+21, "600 K": 1e+21, "900 K": 1e+21}, "seebeck_coefficient_at_that_power_factor_microvolt_per_K": {"300 K": 173, "600 K": 232, "900 K": 266}, "gap_of_these_bands_eV": 0.75}, "structure": {"cell": {"a": 3.796}, "sites": [["W", "1a", 0, 0, 0], ["O", "3d", 0.5, 0, 0]], "relaxed_in": "r²SCAN", "starting_structure": "a calculated one from the Materials Project"}, "ground_state": {"method": "r²SCAN", "program": "dft", "energy_above_hull_meV_per_atom": 45, "magnetic_order": "none"}, "notes_on_the_results": {"notes": ["The undoped crystal's own electrons and holes change the coefficient by 10 μV/K or more up to 10¹⁸ per cm³ at 600 K and up to 10²⁰ at 900 K, and the second set's often at heavier doping and lower temperature too. Those values, of which some even have their sign reversed, hang on the gap, and on giving electrons and holes the same relaxation time. r²SCAN usually makes a gap too narrow. HSE06 gives these bands a gap of 1.51 eV.", "The bands have a gap of 0.75 eV, against a gap of 0.94 eV without spin–orbit coupling.", "Within 0.3 eV of their top, the valence bands have maxima at R (one valley, shared by 2 bands) and at R (one valley, 0.02 eV lower). Valleys with a barrier of under 15 meV between them count as one.", "The undoped values hang on the gap, and the coefficient above all on the assumption that electrons and holes have the same relaxation time. At 300 K the gap is too wide for the sums to give them.", "The highest power factor is sought among the dopings of 10¹⁷ to 10²¹ per cm³ that give the coefficient the carriers' own sign, and leave the Fermi level within 0.5 eV of the gap. At 300, 600 and 900 K it is still rising at one of those limits.", "The remaining notes are on the crystal's structure and ground state.", "The crystal lies 45 meV per atom above another structure of this formula, a measured one (COD 2106293) in space group P-1.", "At its size, the gap in r²SCAN is typically 20 to 40% too narrow, by our tests, and can be under half the real one."]}, "run_times": {"this_property": ["r²SCAN+SOC single point with band energies, 4 runs (4 atoms, 500 k-points): from 6 s (bands at 7 k-points) to 8 s (bands at 39 k-points) on 4 vCPUs (AMD EPYC), summing to 29 s.", "BoltzTraP2, band interpolation and Boltzmann transport (4 atoms, 6 bands, 149 irreducible k-points): 18 s on 4 vCPUs (AMD EPYC).", "BoltzTraP2, band interpolation and search for valleys (4 atoms, 6 bands, 149 irreducible k-points): 18 s on 4 vCPUs (AMD EPYC).", "Together these used 4.3 vCPU-minutes."]}}